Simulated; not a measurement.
{"formula": "Ba2Mg4AgIn3", "space_group": "P-4m2", "property": "plasma frequency and Fermi velocity", "method": {"name": "r²SCAN", "program": "The DFT code and BoltzTraP2 26.3.1", "known_error": "In our tests on 28 metals, its plasma frequencies missed the measured ones by 13% in the median and were mostly too high, most of all in the magnets Fe and FeSn, at 1.7 and 2.6 times the measured."}, "notes": ["BoltzTraP2 interpolated the bands from 1176 irreducible k-points. The sums over the Fermi surface are at 300 K, without spin–orbit coupling. The plasma frequency is Drude's, unscreened. All electrons are taken to have one mean free path λ, which isn't calculated. Correlations that make electrons heavier are left out."], "structure": {"cell": {"a": 4.994, "c": 11.733}, "sites": [["Ba", "2g", 0, 0.5, 0.2549], ["Mg", "1a", 0, 0, 0], ["Mg", "1b", 0.5, 0.5, 0], ["Mg", "2g", 0, 0.5, 0.6165], ["Ag", "1c", 0.5, 0.5, 0.5], ["In", "1d", 0, 0, 0.5], ["In", "2g", 0, 0.5, 0.8628]], "relaxed_in": "r²SCAN", "starting_structure": "a calculated one from the Alexandria database"}, "values": {"plasma_frequency_eV": 3.63, "rms_fermi_velocity_1e5_m_per_s": 5.47, "resistivity_times_mean_free_path_1e-16_ohm_m2": 21.8, "lowest_plasma_frequency_eV": 2.48, "highest_plasma_frequency_eV": 4.08, "resistivity_times_mean_free_path_along_best_axis_1e-16_ohm_m2": 17.6, "resistivity_times_mean_free_path_along_worst_axis_1e-16_ohm_m2": 41.9}, "ground_state": {"method": "r²SCAN", "program": "dft", "energy_above_hull_meV_per_atom": 62, "magnetic_order": "none"}, "notes_on_the_results": {"notes": ["The plasma frequency is 4.08 eV in the ab plane and 2.48 along c, with a root mean square of 3.63. On their own k-mesh, these sums have 0.49 states per eV and atom at the Fermi level.", "The resistivity times λ is 17.6 × 10⁻¹⁶ Ω m² in the ab plane and 41.9 along c, with a harmonic mean of 21.8."]}, "run_times": {"this_property": ["r²SCAN single point with band energies (10 atoms, 144 k-points, bands at 40 k-points): 23 s on 4 vCPUs (AMD EPYC).", "r²SCAN single point with band energies, 8 runs (10 atoms, 144 k-points): from 15 s (bands at 84 k-points) to 57 s (bands at 1,176 k-points) on 16 vCPUs (AMD EPYC), summing to 4.4 min.", "BoltzTraP2, band interpolation and Boltzmann transport, 5 runs (10 atoms, 7 bands): from 3 s (40 irreducible k-points) to 10 s (1,176 irreducible k-points) on 4 vCPUs (AMD EPYC), summing to 25 s.", "Together these used 74 vCPU-minutes."]}}